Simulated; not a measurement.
{"formula": "TlCuMnTeSe2", "space_group": "P2_1/m", "property": "plasma frequency and Fermi velocity", "method": {"name": "r²SCAN", "program": "The DFT code and BoltzTraP2 26.3.1", "known_error": "In our tests on 28 metals, its plasma frequencies missed the measured ones by 13% in the median and were mostly too high, most of all in the magnets Fe and FeSn, at 1.7 and 2.6 times the measured."}, "notes": ["BoltzTraP2 interpolated the bands from 544 irreducible k-points. The sums over the Fermi surface are at 300 K, without spin–orbit coupling. The plasma frequency is Drude's, unscreened. All electrons are taken to have one mean free path λ, which isn't calculated. Correlations that make electrons heavier are left out.", "These are the figures of the magnetic order that is given, and can change much with that order.", "The remaining notes are on the crystal's structure and ground state.", "Without a U, r²SCAN can turn an insulating sulfide or selenide with moments into a metal, as r²SCAN did GaV₄S₈ in our tests, though most such metals had no gap in HSE06 either.", "r²SCAN can give a metal moments that are too large, or that the real one lacks, and can choose the wrong order."], "values": {"plasma_frequency_eV": 2.29, "rms_fermi_velocity_1e5_m_per_s": 3.69, "resistivity_times_mean_free_path_1e-16_ohm_m2": 37.1, "lowest_plasma_frequency_eV": 1.63, "highest_plasma_frequency_eV": 3.01, "resistivity_times_mean_free_path_along_best_axis_1e-16_ohm_m2": 21.7, "resistivity_times_mean_free_path_along_worst_axis_1e-16_ohm_m2": 66.9, "spin_polarisation_of_current_percent": 73}, "structure": {"cell": {"a": 8.336, "b": 3.895, "c": 9.591, "beta": 111.52}, "sites": [["Tl", "2e", 0.2276, 0.25, 0.2087], ["Cu", "2e", 0.4257, 0.25, 0.9109], ["Mn", "2e", 0.8234, 0.25, 0.35], ["Te", "2e", 0.4026, 0.25, 0.6311], ["Se", "2e", 0.7377, 0.25, 0.0683], ["Se", "2e", 0.9662, 0.25, 0.6327]], "relaxed_in": "r²SCAN", "starting_structure": "a calculated one from the Open Quantum Materials Database"}, "ground_state": {"method": "r²SCAN", "program": "dft", "energy_above_hull_meV_per_atom": 52, "magnetic_order": "ferromagnetic"}, "notes_on_the_results": {"notes": ["The plasma frequency is 3.01 eV along b, 2.01 normal to the bc plane and 1.63 along c, with a root mean square of 2.29.", "The resistivity times λ is 21.7 × 10⁻¹⁶ Ω m² along b, 50.0 at 8° from the normal to the bc plane and 66.9 at 8° from c, with a harmonic mean of 37.1.", "The mean plasma frequency is 2.13 eV for the majority spin and 0.85 eV for the minority spin, which add in squares. In these sums the two spins have 0.26 and 0.10 states per eV and atom, with root-mean-square velocities of 4.01 and 2.64 × 10⁵ m/s. With one relaxation time, the current's spin polarisation is 73%, in favour of the majority spin."]}, "run_times": {"this_property": ["r²SCAN single point with band energies, 6 runs (12 atoms, 336 k-points, spin-polarised): from 56 s (bands at 272 k-points) to 2.0 min (bands at 320 k-points) on 16 vCPUs (Intel Xeon), summing to 8.0 min.", "BoltzTraP2, band interpolation and Boltzmann transport, 3 runs (12 atoms, 13 bands): from 2 s (80 irreducible k-points) to 4 s (544 irreducible k-points) on 4 vCPUs (AMD EPYC), summing to 10 s.", "Together these used 2.1 vCPU-hours."]}}